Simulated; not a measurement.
{"formula": "CsCuPdF5", "space_group": "Imma", "property": "effective masses", "method": {"name": "r²SCAN without spin–orbit coupling or phonons, as the bare bands' conductivity masses, averaged over each edge's carriers at 300 K", "program": "The DFT code and BoltzTraP2 26.3.1"}, "notes": ["A carrier's mass is the harmonic mean over directions.", "The distance to the next band is the least at one k-point, among the states within 0.1 eV of the edge.", "The moments are held in their order, which a real crystal may have lost at 300 K. Another order, even of nearly the same energy, can halve or double a heavy mass.", "The remaining notes are on the crystal's structure and ground state.", "r²SCAN can choose the wrong magnetic order, or give one to a crystal that really has none."], "caution": "Some of these results are doubtful; see the notes after them.", "structure": {"cell": {"a": 6.702, "b": 7.313, "c": 10.819}, "sites": [["Cs", "4e", 0, 0.25, 0.6043], ["Cu", "4a", 0, 0, 0], ["Pd", "4c", 0.25, 0.25, 0.25], ["F", "4e", 0, 0.25, 0.944], ["F", "16j", 0.2268, 0.0594, 0.1219]], "relaxed_in": "r²SCAN", "starting_structure": "a calculated one, made by putting other elements into a structure from the Materials Project or the Crystallography Open Database and relaxing it with the learned potential PET-OMat"}, "values": {"electron_mass_mₑ": 12, "electron_masses_by_direction_mₑ": {"along c": 7.5, "along b": 16, "along a": 22}, "electron_density_of_states_mass_mₑ": 10, "effective_density_of_conduction_states_at_300_K_per_cm3": 8e+20, "conduction_bottom_at": "Γ", "distance_to_the_next_conduction_band_of_its_spin_eV": 0.95, "hole_mass_mₑ": 1.3, "hole_masses_by_direction_mₑ": {"along a": 0.52, "along c": 4.2, "along b": 8.0}, "hole_density_of_states_mass_mₑ": 2.4, "effective_density_of_valence_states_at_300_K_per_cm3": 9.1e+19, "valence_top_at": "Γ", "distance_to_the_next_valence_band_of_its_spin_eV": 0.42}, "ground_state": {"method": "r²SCAN", "program": "dft", "energy_above_hull_meV_per_atom": 12, "magnetic_order": "antiferromagnetic"}, "notes_on_the_results": {"notes": ["The gap of these bands, 0.27 eV, is well under HSE06's, 2.62, but HSE06 can overstate the gaps of such compounds, so either may be the nearer.", "The remaining notes are on the crystal's structure and ground state.", "Without a U, the gap in r²SCAN of a compound with moments on an open d shell can be several times too narrow."], "on_the_method": {"known_error": "We have no test on magnets or on bands as narrow as its electrons', whose masses depend strongly on the functional, and whose real carriers often hop as small polarons."}}, "run_times": {"this_property": ["r²SCAN single point with band energies, 5 runs (16 atoms, 144 k-points, spin-polarised): from 27 s (bands at 60 k-points) to 94 s (bands at 255 k-points) on 16 vCPUs, summing to 4.1 min.", "BoltzTraP2, band interpolation and Boltzmann transport (16 atoms, 4 bands, 552 irreducible k-points): 5 s on 4 vCPUs (AMD EPYC).", "Together these used 65 vCPU-minutes."]}}